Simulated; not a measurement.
{"formula": "Cs2HfF6", "space_group": "P-3m1", "property": "the optical frequencies, with the atoms that move in each", "method": {"name": "lattice dynamics at Γ, starting from the crystal as relaxed in revTPSS", "program": "VASP 6.6.1", "run_in": "revTPSS", "as_run": ["VASP calculated the vibrations at Γ from displacements in revTPSS, for the relaxed crystal."], "in_general": "The harmonic frequencies at the zone centre of the primitive cell are calculated in the ground state's own method and magnetic order, for a metal or an insulator. They leave out the longitudinal shift, anharmonicity and the rest of the zone, so they can't show that a crystal is stable. Against 15 or more crystals' measurements, r²SCAN's and HSE06's highest frequency was typically 2 or 3% off, more if soft. Our DFT code gives the force constants, or VASP the forces on displaced atoms, from which our own scripts take them. The scripts impose the crystal's symmetry and the acoustic sum rule, and find the modes."}, "notes": ["VASP calculated the vibrations at Γ from displacements in revTPSS, for the relaxed crystal."], "structure": {"cell": {"a": 6.44, "c": 5.15}, "sites": [["Cs", "2d", "1/3", "2/3", 0.3032], ["Hf", "1a", 0, 0, 0], ["F", "6i", 0.1503, 0.8497, 0.7833]], "relaxed_in": "revTPSS", "starting_structure": "a measured one from the Crystallography Open Database"}, "values": {"lowest_optical_vibration_at_Γ_in_cm⁻¹": 43, "highest_vibration_at_Γ_without_the_longitudinal_shift_in_cm⁻¹": 577}, "notes_on_the_results": {"notes": ["Optical vibrations at Γ in cm⁻¹, each with the element that has the largest share of its kinetic energy: 43 (100% Cs), 45 (52% Cs), 56 (100% F), 58 (×2, 89% Cs), 62 (×2, 52% Cs), 63 (×2, 89% F), 126 (×2, 100% F), 141 (100% F), 162 (74% F), 192 (×2, 72% F), 226 (×2, 100% F), 236 (100% F), 461 (85% F), 465 (×2, 83% F), 471 (×2, 100% F), 577 (100% F). In a polar crystal these are the transverse frequencies.", "Each element's frequency in cm⁻¹, if one of its atoms moved in every primitive cell, all in step, with the other atoms held, as a root mean square over sites and directions: Cs 49, Hf 211 and F 299. The root mean square of all the frequencies at Γ, with the three acoustic ones as zero, is 255 cm⁻¹."]}, "run_times": {"this_calculation": ["VASP, revTPSS forces in one displaced cell for Γ phonons, 7 runs (9 atoms, 60 k-points): 56 s to 3.0 min each on 16 vCPUs, summing to 11 min."]}}